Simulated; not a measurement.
{"formula": "La2SbTe", "space_group": "R-3m", "property": "orbital make-up of the electronic states", "method": {"name": "r²SCAN+rVV10, with Löwdin's projections of the states", "program": "our DFT code", "known_error": "In our tests on 61 crystals, our DFT code and VASP agreed within 0.05 eV on a centre and 1 point on a share nine times in ten, but another choice of orbitals often changes a share by 10 to 60% of itself, and typically moves a centre by 0.1 eV, or by 0.3 for an early metal's d and 0.7 for a metal's p."}, "notes": ["Our DFT code projects the states on free atoms' orbitals, made orthogonal by Löwdin's method, and our own script averages over energy, so counts and shares are approximate.", "A shell's centre is the mean energy of the middle 80% of its filled states, over all its element's atoms, and its marks are the means around their 10% and 90% points. Its count includes its share of the bonds, so a formally empty shell has one too.", "Energies are from the Fermi level, and states are counted down to −12 eV, or −17 for La 5d, Sb 5s, Sb 5p, Te 5s and Te 5p. A shell may have gaps between its marks, so its centre is a mean and needn't be a level. Weight in a distant band can pull a mark far out, and the centre too.", "Densities of states are of both spins, and are converged to about 5%, except beside narrow peaks and in dips. Those at the Fermi level are averaged over about 0.1 eV, so beside a steep edge they take in its tail.", "The rest of the states lies in shells that aren't named, such as most elements' outer s, or in no orbital, as between the atoms. Most metals' empty p shells aren't projected on, so their neighbours' counts and shares take in part of that weight.", "The d shell of La is wide enough to take in part of the neighbours' states, so its weight in the filled states and at the Fermi level can be too high.", "The f shell of La is empty in the free atom, so its count is mixed in from other states, and its weight in the filled states and at the Fermi level depends much on the projection.", "These states are calculated without spin–orbit coupling, which would split Sb 5p and Te 5p."], "structure": {"cell": {"a": 4.596, "c": 22.504}, "sites": [["La", "6c", 0, 0, 0.2528], ["Sb", "3a", 0, 0, 0], ["Te", "3b", 0, 0, 0.5]], "relaxed_in": "r²SCAN+rVV10", "starting_structure": "a calculated one from the Alexandria database"}, "values": {"filled_shells": {"La 5d": {"electrons_per_atom": 2.1, "centre_eV": null, "lower_mark_eV": null, "upper_mark_eV": -0.4}, "La 4f": {"electrons_per_atom": 0.2, "centre_eV": -2.03, "lower_mark_eV": -4.2, "upper_mark_eV": -0.2}, "Sb 5s": {"electrons_per_atom": 1.5, "centre_eV": -9.3, "lower_mark_eV": -9.4, "upper_mark_eV": -9.1}, "Sb 5p": {"electrons_per_atom": 3.7, "centre_eV": -2.45, "lower_mark_eV": -3.4, "upper_mark_eV": -2.0}, "Te 5s": {"electrons_per_atom": 1.6, "centre_eV": -12.09, "lower_mark_eV": -12.2, "upper_mark_eV": -12.0}, "Te 5p": {"electrons_per_atom": 4.4, "centre_eV": -3.86, "lower_mark_eV": -4.5, "upper_mark_eV": -2.8}}, "states_at_the_fermi_level_per_eV_per_atom": 0.45, "mean_states_per_eV_per_atom_in_ranges_from_the_fermi_level": {"−1.5 to 0 eV": 0.17, "−0.3 to 0 eV": 0.38, "0 to 0.3 eV": 0.51, "0 to 1.5 eV": 1.86}, "shares_at_the_fermi_level_percent": {"La 5d": 73, "La 4f": 14, "Sb 5p": 4, "Te 5p": 4, "the rest": 5}, "states_at_the_fermi_level_per_eV_per_atom_of_its_element": {"La 5d": 0.66, "La 4f": 0.12, "Sb 5s": 0.002, "Sb 5p": 0.076, "Te 5s": 0.003, "Te 5p": 0.065}}, "ground_state": {"method": "r²SCAN+rVV10", "program": "our DFT code", "energy_above_hull_meV_per_atom": 0, "magnetic_order": "none"}, "notes_on_the_results": {"notes": ["Part of La 5d lies far down, among the s bands, which pull its lower mark down to −7.8 eV, and can pull its centre too, which comes out at −2.90 eV, so neither is given as a value.", "Within 1.5 eV of the Fermi level the density of states, per eV and atom and averaged over about 0.1 eV, is highest (10.79) at the upper end of that range. Unaveraged, it is under 0.002, as in a gap or a very light band, from about −1.43 to −1.18 eV."]}, "run_times": {"this_property": ["Our DFT code, r²SCAN+rVV10 single point with density of states (4 atoms, 9×9×9 k-mesh, 17×17×17 k-mesh for the density of states): 15 s on 16 vCPUs (AMD EPYC)."]}}